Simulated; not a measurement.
{"formula": "Hf2FePdSb2", "space_group": "I-42d", "property": "large polarons", "method": {"name": "r²SCAN, by Fröhlich's model and Feynman's solution of it, from the band masses, the Born charges and the vibrations at Γ", "program": "dft", "known_error": "In our tests on six simple semiconductors and halides, the electrons' coupling lay within 20% of the value that follows from measurements in five (listed by Devreese, arXiv:cond-mat/0004497) and was half of it in CuCl (whose measured phonon we took from memory), and holes, edges of d or f bands and compounds of Pb, Bi or Po weren't tested."}, "notes": ["Spin–orbit coupling is left out. Where an edge is made of the levels of Hf or Sb, other than s levels, it can change that carrier's mass severalfold, and the other values change with the mass.", "Masses are in electron masses, at the polar phonons' energy from each band edge, and α is the Fröhlich coupling. The model leaves out short-range forces, which can trap a carrier whatever its α.", "Here k is in the reciprocal vectors of the cell that is given."], "caution": "Some of these results are doubtful; see the notes after them.", "values": {"electron_frohlich_coupling": 0.385, "electron_polaron_binding_meV": 12, "electron_polaron_mass_m_e": 1.0, "hole_frohlich_coupling": null, "hole_polaron_binding_meV": null, "hole_polaron_mass_m_e": null, "mean_longitudinal_polar_phonon_meV": 32}, "structure": {"cell": {"a": 6.207, "c": 12.28}, "sites": [["Hf", "8d", 0.2379, 0.25, 0.125], ["Fe", "4a", 0, 0, 0], ["Pd", "4b", 0, 0, 0.5], ["Sb", "8d", 0.7655, 0.25, 0.125]], "relaxed_in": "r²SCAN", "starting_structure": "a calculated one from the Open Quantum Materials Database"}, "ground_state": {"method": "r²SCAN", "program": "dft", "energy_above_hull_meV_per_atom": 0, "magnetic_order": "none"}, "notes_on_the_results": {"notes": ["ε∞ is 17.56 and ε₀ is 26.4, and 1/ε∞ − 1/ε₀, as a mean over directions, is 0.0191. The longitudinal polar modes that screen most lie between 23 and 36 meV.", "Electrons, at a point near k = (0, 0, 0.8): the conductivity mass is 0.94, and α uses ⟨√m⟩² = 0.95. Summed over the polar modes, α is 0.38, and with a mean phonon of 32 meV the length √(ħ/2mω) is 11.2 Å. The polaron is bound by 12.5 meV, and its mass is 1.0.", "Holes, at Γ: the conductivity mass is 0.51, and α uses ⟨√m⟩² = 0.52. Summed over the polar modes, α is 0.28, and with a mean phonon of 32 meV the length √(ħ/2mω) is 15.0 Å. The polaron is bound by 9.2 meV, and its mass is 0.53. None of these numbers for the holes counts as a value, since in r²SCAN another valley at the zone-boundary point k = (0.5, 0.5, 0), or a flat stretch of the band, lies within 0.05 eV of their edge, and the model leaves that out.", "With so narrow a calculated gap, ε∞ and a light band's mass can be far off, and the polarons' values with them.", "The remaining notes are on the crystal's structure and ground state.", "Without spin–orbit coupling, a narrow gap in r²SCAN of a compound of Sb, Te, Hg or Tl can be too wide as well as too narrow."]}, "run_times": {"this_property": ["r²SCAN DFPT Γ-point phonons, permittivity and Born charges with their ground state (12 atoms, 5×5×5 k-mesh, further k-points of its own for the field's response): 76 s on 16 vCPUs (AMD EPYC).", "r²SCAN single point with band energies, 4 runs (12 atoms, 36 k-points): from 12 s (bands at 14 k-points) to 34 s (bands at 49 k-points) on 4 vCPUs (AMD EPYC), summing to 93 s.", "Together these used 26 vCPU-minutes."]}}